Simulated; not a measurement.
{"step": "RhCl(PF3)2* + SiH3* → Rh(PF3)2* + SiH3Cl*", "face": "Rh(211)", "about": "Part of a network of reactions for the thermal atomic layer deposition of Rh on itself. The slab was cut from the crystal at rev-vdW-DF2's lattice (a = 3.811 Å), and is 8.4 Å thick, with its lowest 50% of atoms held. It has (111) terraces three atoms wide, between (100) steps. In rev-vdW-DF2's tests of this slab with Cl, CO and an adatom, a finer k-mesh than the energies' moved an energy of adsorption by up to 0.02 eV (1.3%), a wider cell (where the site was the same) by 0.006 eV (0.4%), and more held layers by 0.03 eV (1.7%), where the percentages are of those energies' mean size. The clean slab has no moment in rev-vdW-DF2, but r²SCAN+rVV10 has a magnetic state that is 2 meV an atom lower, which isn't used.", "method": "Plane-wave PAW DFT in our DFT code. rev-vdW-DF2 made the structures and vibrations, from starts that learned potentials proposed, and r²SCAN+rVV10, optB88-vdW and RPBE are single points on those structures. optB88-vdW is close kin to rev-vdW-DF2, so their agreement shows little, and RPBE has no dispersion, so it binds large fragments too weakly. A star marks what is adsorbed. Each fragment is alone in its cell on a clean face, where a film that grows is crowded and rough. Energies are electronic, with no zero-point energy unless they say so. The slab is Rh120, with its lowest 60 atoms held, in a cell of 1.78 nm² by 25 Å, with a dipole correction. Its k-mesh is 2×2 shifted for structures and 2×2 shifted for energies, which are extrapolated from a Gaussian smearing of 0.2 eV. Each energy had a search for lower electronic states. rev-vdW-DF2's also tested for a magnet, and the other methods have spin only where it found one. Reactants and products are each at their lowest found, and apart, from runs that aren't among those timed here. For a metal complex that any cycle doses, a whole silane, H2, O2, O3 and N2O, that is only among the forms in which it lands from the gas.", "search": "The learned potential PET-MAD began 36 scans and 80 guesses with the bonds half made, and refined the lowest.", "known_errors": ["Against 9 binding energies of H, O and small molecules on Ru, Rh and Ir, derived from measurements, the mean absolute error was 0.33 eV (29% of the mean size) in rev-vdW-DF2, 0.49 (43%) in r²SCAN+rVV10, 0.33 (29%) in optB88-vdW and 0.29 (25%) in RPBE. In rev-vdW-DF2, all of them were too strong. RPBE's error is mostly that of NH₃ and two alkanes, which it binds too weakly or not at all. In rev-vdW-DF2, 7 differences between them of over 0.2 eV (0.61 on average) were 25% off, and 100% had the right sign. So rev-vdW-DF2 missed our pass mark (0.2 eV and 25%, with differences under 50% off and 85% right in sign). Trends between faces are barely tested. No measured case had a halogen, a precursor or a large ligand, or was on Mo or a compound.", "In all 26 whole reactions that were checked against tabulated enthalpies (of metal halides, carbonyls and RuO₄), all four methods put the way from the gaseous precursor to the film too far uphill, by a mean 1.6 to 1.9 eV a molecule (47% to 57% of the mean size). Their spread doesn't show this error, and how it's shared among the steps is unknown.", "A random 162 steps were searched again on PET-MAD alone, about three times as hard and from another seed. In rev-vdW-DF2 its top was over 0.1 eV lower (about 14% of a typical barrier) in 24, and that much higher in 11. Only 10 of the lower ones were converged saddles that lead to the products, and those were at most 0.5 eV lower.", "As a test of the program alone, VASP made r²SCAN+rVV10 single points on the same structures for 1099 steps of smaller fragments without spin. Its barriers differed from our DFT code's by a mean 0.004 eV (0.6% of their mean size), and by at most 0.03."], "outcome": "Its barrier is unknown, which doesn't show that the step is slow. The search with the potential found no path from these reactants to these products.", "notes": ["SiH3Cl* has no energy, as it relaxed to SiCl* + 3 H*.", "Whatever has over nine atoms other than H is in a wider cell than the rest. Each energy is taken against its own cell's clean slab."], "doubts": ["Some of these results are doubtful; see the notes after them."], "notes_on_the_results": {"doubts": ["RhCl(PF3)2* is 0.16 eV higher in rev-vdW-DF2 in the lowest pose found with no bond past the usual limit."]}, "run_times": ["a search for a fragment's poses with the learned potential PET-MAD (130 atoms): 2,266 s on 16 vCPUs (AMD EPYC).", "a search for a step's saddles with the learned potential PET-MAD (134 atoms): 2,144 s on 16 vCPUs (Intel Xeon)."]}